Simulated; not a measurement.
{"formula": "TaCl5", "space_group": "C2/m", "property": "relaxed structure and ground state", "method": {"name": "optB86b-vdW", "program": "VASP 6.6.1", "in_general": "The crystal is relaxed with density functional theory in VASP, a plane-wave PAW code, using optB86b-vdW, a nonlocal van der Waals functional, with spin. DFT starts from a learned potential's guess (PET-MAD or PET-OMat) where that lies near the starting structure, and from the starting structure too where the guess goes far. A few collinear magnetic orders are tried wherever a moment survives, and the relaxation keeps the starting symmetry unless such an order lowers it. All this is at 0 K, for perfectly ordered crystals, without zero-point energy, spin–orbit coupling or a Hubbard U. VASP gives the energies, forces and stresses, and our own optimiser moves the atoms and the cell, with the stress corrected for the finite cutoff."}, "structure": {"cell": {"a": 18.319, "b": 17.776, "c": 5.813, "beta": 90.5}, "sites": [["Ta", "4g", 0, 0.1105, 0], ["Ta", "8j", 0.1668, 0.3894, 0.4846], ["Cl", "4i", 0.0522, 0, 0.2284], ["Cl", "4i", 0.2812, 0, 0.7409], ["Cl", "4i", 0.3855, 0, 0.2905], ["Cl", "8j", 0.0561, 0.1921, 0.2448], ["Cl", "8j", 0.0647, 0.4023, 0.2489], ["Cl", "8j", 0.1021, 0.0975, 0.7701], ["Cl", "8j", 0.1108, 0.3082, 0.7278], ["Cl", "8j", 0.2228, 0.3081, 0.2419], ["Cl", "8j", 0.2311, 0.0974, 0.2801]], "relaxed_in": "optB86b-vdW", "starting_structure": "a measured one from the Crystallography Open Database", "before_relaxation": {"space_group": "C2/m", "cell": {"a": 18.278, "b": 17.766, "c": 5.85, "beta": 90.62}, "sites": [["Ta", "4g", 0, 0.1106, 0], ["Ta", "8j", 0.1667, 0.3893, 0.4772], ["Cl", "4i", 0.052, 0, 0.225], ["Cl", "4i", 0.2806, 0, 0.7446], ["Cl", "4i", 0.3858, 0, 0.3014], ["Cl", "8j", 0.056, 0.1915, 0.2408], ["Cl", "8j", 0.0651, 0.4019, 0.244], ["Cl", "8j", 0.1021, 0.0974, 0.7735], ["Cl", "8j", 0.1109, 0.3089, 0.7155], ["Cl", "8j", 0.2226, 0.3087, 0.2389], ["Cl", "8j", 0.2316, 0.0976, 0.2893]]}}, "values": {"volume_Å3_per_atom": 26.29, "density_g_per_cm3": 3.77, "formation_energy_eV_per_atom": -1.557, "band_gap_eV": 2.67, "least_direct_gap_eV": 2.69, "magnetic_order": "none"}, "measured": ["Measured at 193 K: a = 18.278 Å, b = 17.766 Å, c = 5.850 Å and β = 90.62° (Rabe and Müller, Zeitschrift für Kristallographie - New Crystal Structures 215, 1, 2000; COD 8101222). The relaxed volume is 0.3% smaller. In the measured cell, the relaxed fractional coordinates put every atom within 0.08 Å of its measured place."], "notes_on_the_results": {"notes": ["Relaxed TaCl₅: space group C2/m, 36 atoms in the primitive cell, 26.29 Å³ per atom, 3.77 g/cm³", "Neighbours: Ta1 and Ta2 have 6 Cl at 2.27 to 2.55 Å [TaCl₆ octahedron, uneven bonds, angles 79 to 101°]. Cl1, Cl2 and Cl3 have 2 Ta at 2.55 Å (101° apart). Cl4, Cl5, Cl6, Cl7, Cl8 and Cl9 have 1 Ta at 2.27 to 2.32 Å. The shortest Ta–Ta distance is 3.93 Å.", "The strongest bonds, judged by their lengths, form separate Ta₂Cl₁₀ groups, and the shortest contact between those is Cl–Cl at 3.57 Å.", "Formation energy: −1.557 eV per atom, from bcc Ta (space group Im-3m) and Cl₂ molecules.", "Magnetism: no moments survive from a start with parallel spins.", "Band gap (optB86b-vdW): 2.67 eV, indirect, from Γ to the zone-boundary point k = (1, 0, 0). The least direct gap is 2.69 eV, at Γ. Here k is in the reciprocal axes of the conventional cell."]}, "run_times": {"this_calculation": ["The learned potential PET-MAD, first guess at the structure, which DFT may not use (36 atoms): 17 s on 4 vCPUs (AMD EPYC).", "VASP, optB86b-vdW single point (36 atoms, 4 k-points, spin-polarised, light settings): 3.3 min on 32 vCPUs (AMD EPYC).", "The learned potential PET-OMat, finite-difference Hessian to precondition DFT's relaxation, 2 runs (36 atoms): 12 to 13 s each on 4 vCPUs (AMD EPYC).", "VASP, optB86b-vdW relaxation, 2 runs (36 atoms): 11 min (4 k-points, 6 steps) and 12 min (24 k-points, 3 steps) on 32 vCPUs.", "VASP, optB86b-vdW single point with band energies (36 atoms, 12 k-points, bands at 61 k-points): 9.1 min on 32 vCPUs (Intel Xeon).", "Together these used 19 vCPU-hours."]}}